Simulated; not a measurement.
{"material": "HfH₂ on 3C-SiC(001)", "family": "contacts to silicon carbide", "design": {"semiconductor": "3C-SiC", "face": "(001)", "contact": "HfH2"}, "name": "HfH₂ on 3C-SiC(001)", "semiconductor": "3C-SiC", "semiconductor_face": "(001)", "contact": "HfH2", "contact_structure": "relaxed from COD 2310961", "contact_space_group": "I4/mmm", "spin": "none, so any magnetic order is left out", "terminating_element": null, "segregated_element": null, "method": "Periodic cells of alternating semiconductor and contact, each with two interfaces and its own orientation of the contact, which takes the strain. The learned potential PET-MAD chose each cell's endings and arrangement. Our DFT code then relaxed all but the semiconductor's middle in r²SCAN (PAW, 480 eV). A barrier joins r²SCAN's Fermi level to the bulk's HSE06 band edges through the electrostatic potential in that middle, with spin–orbit coupling in the valence edge. It and the interface energy are means of the cell's two interfaces. The interface energy is against the bulk semiconductor and the strained contact, whose strain energy is the learned potential's, at the chemical potentials given, which are in the middle of any range that is left free, and against the pure element for any added atoms. That with no reservoir has each cell at the potentials that favour it least, of those that the two crystals allow. A relaxation has settled once its forces are under 0.12 eV/Å and the next step promises under 0.03 eV, or once they are under 0.35 eV/Å and two steps have gained under 0.03 eV.", "check_against_measurements": {"summary": "This method failed its comparison with measurements on such contacts. Against 8 published barriers of cleanly laid or reacted contacts on bare 6H-SiC, it was 0.39 eV off (root mean square), and 0.18 eV too high on average. Seven more, on oxygen-covered 3C-SiC, were 0.71 eV too low. Over all 15, the difference between two contacts was 0.51 eV off, which is worse than the 0.41 eV of predicting none, and had the right sign in only 12 of 23 pairs that differ by 0.2 eV or more. Most compounds, and interface energies, are unchecked. The calculated gaps are 0.11 to 0.14 eV under the measured ones in Hara's thesis (Kyoto University). So these values are this method's, and aren't known to be a real contact's.", "properties": {}}, "notes": ["with one cell, the barrier is that of the arrangement found, and another search could give a different one", "every interface is clean and at 0 K; the search lets the outer 3 to 4 Å of each crystal mix, which for a reactive metal can take up most or all of the contact, as that may be only 11 Å thick", "the search is short and can miss the lowest arrangement, and the barriers have no image lowering or band bending", "the k-mesh is shifted to leave out the zone's centre, so states at a band's very edge aren't sampled; a negative barrier means that the Fermi level lies in the band, and its size is rough", "VASP supplied the band edges' small steps from the k-mesh to the true extrema, and the spin–orbit shift"], "caution": "Some of these results are doubtful; see the notes after them.", "electron_barrier_eV": 0.4, "hole_barrier_eV": 1.83, "hse06_band_gap_eV": 2.22, "interface_energy_J_per_m2": 1.53, "interface_energy_with_no_reservoir_J_per_m2": 2.5, "values_are": "means over the cells", "cells_without_a_result": 0, "barrier_standard_error_eV": 0.27, "barrier_standard_error_is": "from the 0.27 eV by which such a contact's cells usually scatter", "chemical_potentials_against_the_elements_eV": {"Si": -0.36, "C": -0.36, "Hf": -0.8, "H": -0.4}, "cells": [{"contact_face": "(101)", "contact_strains_percent": [5.9, -6.6], "area_angstrom2": 37.9, "formula": "C44H40Hf24Si40", "electron_barrier_eV": 0.4, "hole_barrier_eV": 1.83, "interface_energy_J_per_m2": 1.53, "rough_electron_barriers_at_the_semiconductors_upper_and_lower_faces_from_the_field_in_its_middle_eV": [0.59, 0.2], "k_mesh": [4, 4, 1], "largest_force_eV_per_angstrom": 0.089, "relaxation_settled": true, "thickest_mixed_layer_angstrom": 0.0, "contact_atoms": 64, "contact_atoms_over_3.6_angstrom_from_the_semiconductors": 48, "structure_from_the_learned_potential": {"lattice_angstrom": [[6.157, 0.0, 0.0], [0.0, 6.157, 0.0], [0.011, -1.6, 38.516]], "species": ["Hf", "Hf", "Hf", "Hf", "H", "H", "H", "H", "H", "H", "H", "H", "Hf", "Hf", "Hf", "Hf", "C", "C", "C", "C", "Si", "Si", "Si", "Si", "C", "C", "C", "C", "Si", "Si", "Si", "Si", "C", "C", "C", "C", "Si", "Si", "Si", "Si", "C", "C", "C", "C", "Si", "Si", "Si", "Si", "C", "C", "C", "C", "Si", "Si", "Si", "Si", "C", "C", "C", "C", "Si", "Si", "Si", "Si", "C", "C", "C", "C", "Si", "Si", "Si", "Si", "C", "C", "C", "C", "Si", "Si", "Si", "Si", "C", "C", "C", "C", "Si", "Si", "Si", "Si", "C", "C", "C", "C", "Si", "Si", "Si", "Si", "C", "C", "C", "C", "Hf", "Hf", "Hf", "Hf", "H", "H", "H", "H", "H", "H", "H", "H", "Hf", "Hf", "Hf", "Hf", "H", "H", "H", "H", "H", "H", "H", "H", "Hf", "Hf", "Hf", "Hf", "H", "H", "H", "H", "H", "H", "H", "H", "Hf", "Hf", "Hf", "Hf", "H", "H", "H", "H", "H", "H", "H", "H"], "cartesian_positions_angstrom": [[5.755, 3.09, -15.759], [5.755, 0.011, -15.759], [2.635, 4.631, -15.72], [2.635, 1.552, -15.72], [4.627, 4.628, -15.096], [4.627, 1.55, -15.096], [1.513, 3.088, -14.973], [1.513, 0.01, -14.973], [2.49, 4.616, -13.788], [2.49, 1.538, -13.788], [5.747, 3.078, -13.755], [5.747, 6.156, -13.755], [4.553, 4.616, -13.049], [4.553, 1.538, -13.049], [1.559, 6.151, -12.725], [1.559, 3.072, -12.725], [0.076, 4.621, -11.552], [0.076, 1.543, -11.552], [3.006, 4.622, -11.496], [3.006, 1.543, -11.496], [4.631, 1.546, -10.386], [4.631, 4.624, -10.386], [1.528, 4.622, -10.332], [1.528, 1.543, -10.332], [4.624, 3.085, -9.29], [4.623, 6.163, -9.291], [1.532, 6.161, -9.226], [1.532, 3.083, -9.226], [3.085, 6.162, -8.173], [3.085, 3.083, -8.173], [6.15, 3.083, -8.163], [6.149, 6.162, -8.163], [3.087, 1.544, -7.086], [3.086, 4.622, -7.086], [6.148, 1.543, -7.078], [6.148, 4.622, -7.079], [1.54, 1.541, -5.995], [1.54, 4.62, -5.995], [4.616, 1.541, -5.983], [4.616, 4.62, -5.984], [1.54, 0.002, -4.905], [1.54, 3.081, -4.906], [4.617, 0.001, -4.898], [4.617, 3.08, -4.898], [3.079, 3.079, -3.81], [3.079, 0.0, -3.81], [6.157, 3.079, -3.81], [6.157, 0.0, -3.81], [3.079, 4.618, -2.721], [3.079, 1.539, -2.721], [6.157, 4.618, -2.721], [6.157, 1.539, -2.721], [4.618, 1.539, -1.633], [4.618, 4.618, -1.633], [1.539, 1.539, -1.633], [1.539, 4.618, -1.633], [4.618, 3.079, -0.544], [4.618, 0.0, -0.544], [1.539, 3.079, -0.544], [1.539, 0.0, -0.544], [0.0, 0.0, 0.544], [0.0, 3.079, 0.544], [3.079, 0.0, 0.544], [3.079, 3.079, 0.544], [0.0, 1.539, 1.633], [0.0, 4.618, 1.633], [3.079, 1.539, 1.633], [3.079, 4.618, 1.633], [1.539, 4.618, 2.721], [1.539, 1.539, 2.721], [4.618, 4.618, 2.721], [4.618, 1.539, 2.721], [1.539, 0.0, 3.81], [1.539, 3.079, 3.81], [4.618, 0.0, 3.81], [4.618, 3.079, 3.81], [3.084, 3.076, 4.898], [3.084, -0.002, 4.898], [6.153, 3.076, 4.904], [6.152, -0.002, 4.903], [3.088, 4.615, 5.984], [3.088, 1.537, 5.985], [6.147, 4.616, 5.995], [6.148, 1.537, 5.996], [1.547, 1.535, 7.065], [1.546, 4.613, 7.064], [4.611, 4.614, 7.096], [4.612, 1.536, 7.097], [1.552, 3.074, 8.127], [1.551, 6.152, 8.127], [4.607, -0.003, 8.202], [4.607, 3.076, 8.202], [0.023, 6.152, 9.251], [0.023, 3.074, 9.25], [3.058, 6.151, 9.304], [3.059, 3.072, 9.305], [0.096, 1.535, 10.362], [0.096, 4.614, 10.362], [2.971, 1.533, 10.444], [2.971, 4.612, 10.443], [1.498, -0.005, 11.589], [1.498, 3.073, 11.589], [4.669, 4.615, 11.845], [4.669, 1.536, 11.845], [3.461, 3.072, 12.586], [3.461, 6.151, 12.586], [0.62, 1.53, 12.644], [0.62, 4.608, 12.644], [1.548, 3.071, 13.827], [1.548, 6.15, 13.827], [4.585, 4.609, 13.924], [4.585, 1.531, 13.924], [0.415, 4.609, 14.554], [0.415, 1.531, 14.554], [3.458, 3.07, 14.596], [3.458, 6.148, 14.596], [5.425, 3.067, 15.272], [5.425, 6.146, 15.272], [2.335, 1.528, 15.277], [2.335, 4.607, 15.277], [3.317, 3.059, 16.633], [3.317, 6.138, 16.633], [0.237, 1.52, 16.624], [0.237, 4.598, 16.624], [5.261, 3.058, 17.309], [5.261, 6.136, 17.309], [2.178, 1.518, 17.316], [2.178, 4.597, 17.316], [1.049, 3.055, 18.008], [1.049, 6.133, 18.008], [4.128, 1.516, 18.008], [4.128, 4.594, 18.008], [5.089, 3.046, 19.346], [5.089, 6.124, 19.346], [2.013, 1.506, 19.347], [2.013, 4.584, 19.347], [0.878, 3.043, 20.036], [0.878, 6.122, 20.036], [3.953, 1.504, 20.042], [3.953, 4.583, 20.042], [2.824, 3.041, 20.73], [2.824, 6.12, 20.73], [5.902, 1.501, 20.722], [5.902, 4.58, 20.722], [0.734, 3.03, 22.078], [0.734, 6.109, 22.078], [3.798, 1.493, 22.079], [3.798, 4.572, 22.079]]}, "structure_relaxed_in_r2scan": {"lattice_angstrom": [[6.157, 0.0, 0.0], [0.0, 6.157, 0.0], [-0.099, -1.59, 38.618]], "species": ["Hf", "Hf", "Hf", "Hf", "H", "H", "H", "H", "H", "H", "H", "H", "Hf", "Hf", "Hf", "Hf", "C", "C", "C", "C", "Si", "Si", "Si", "Si", "C", "C", "C", "C", "Si", "Si", "Si", "Si", "C", "C", "C", "C", "Si", "Si", "Si", "Si", "C", "C", "C", "C", "Si", "Si", "Si", "Si", "C", "C", "C", "C", "Si", "Si", "Si", "Si", "C", "C", "C", "C", "Si", "Si", "Si", "Si", "C", "C", "C", "C", "Si", "Si", "Si", "Si", "C", "C", "C", "C", "Si", "Si", "Si", "Si", "C", "C", "C", "C", "Si", "Si", "Si", "Si", "C", "C", "C", "C", "Si", "Si", "Si", "Si", "C", "C", "C", "C", "Hf", "Hf", "Hf", "Hf", "H", "H", "H", "H", "H", "H", "H", "H", "Hf", "Hf", "Hf", "Hf", "H", "H", "H", "H", "H", "H", "H", "H", "Hf", "Hf", "Hf", "Hf", "H", "H", "H", "H", "H", "H", "H", "H", "Hf", "Hf", "Hf", "Hf", "H", "H", "H", "H", "H", "H", "H", "H"], "cartesian_positions_angstrom": [[5.782, 3.085, -15.764], [5.782, 0.006, -15.764], [2.66, 4.625, -15.726], [2.66, 1.546, -15.726], [4.641, 4.624, -15.088], [4.641, 1.545, -15.088], [1.528, 3.086, -14.994], [1.528, 0.007, -14.994], [2.439, 4.623, -13.796], [2.439, 1.544, -13.796], [5.734, 3.085, -13.765], [5.734, 6.163, -13.765], [4.551, 4.622, -13.036], [4.551, 1.544, -13.036], [1.543, 6.162, -12.735], [1.543, 3.084, -12.735], [0.078, 4.619, -11.568], [0.078, 1.54, -11.568], [2.999, 4.619, -11.503], [2.999, 1.54, -11.503], [4.621, 1.54, -10.386], [4.621, 4.618, -10.386], [1.523, 4.619, -10.335], [1.523, 1.54, -10.335], [4.623, 3.079, -9.29], [4.623, 6.157, -9.29], [1.531, 6.158, -9.238], [1.531, 3.08, -9.238], [3.084, 6.158, -8.178], [3.084, 3.079, -8.179], [6.148, 3.079, -8.168], [6.148, 6.158, -8.168], [3.085, 1.54, -7.089], [3.085, 4.618, -7.089], [6.149, 1.54, -7.082], [6.149, 4.618, -7.082], [1.54, 1.54, -5.996], [1.54, 4.618, -5.996], [4.616, 1.54, -5.988], [4.616, 4.618, -5.988], [1.54, 0.0, -4.905], [1.54, 3.079, -4.905], [4.617, 0.0, -4.9], [4.617, 3.079, -4.9], [3.079, 3.079, -3.81], [3.079, 0.0, -3.81], [6.157, 3.079, -3.81], [6.157, 0.0, -3.81], [3.079, 4.618, -2.721], [3.079, 1.539, -2.721], [6.157, 4.618, -2.721], [6.157, 1.539, -2.721], [4.618, 1.539, -1.633], [4.618, 4.618, -1.633], [1.539, 1.539, -1.633], [1.539, 4.618, -1.633], [4.618, 3.079, -0.544], [4.618, 0.0, -0.544], [1.539, 3.079, -0.544], [1.539, 0.0, -0.544], [0.0, 0.0, 0.544], [0.0, 3.079, 0.544], [3.079, 0.0, 0.544], [3.079, 3.079, 0.544], [0.0, 1.539, 1.633], [0.0, 4.618, 1.633], [3.079, 1.539, 1.633], [3.079, 4.618, 1.633], [1.539, 4.618, 2.721], [1.539, 1.539, 2.721], [4.618, 4.618, 2.721], [4.618, 1.539, 2.721], [1.539, 0.0, 3.81], [1.539, 3.079, 3.81], [4.618, 0.0, 3.81], [4.618, 3.079, 3.81], [3.083, 3.078, 4.899], [3.083, -0.001, 4.899], [6.155, 3.078, 4.903], [6.155, -0.001, 4.903], [3.088, 4.617, 5.985], [3.088, 1.538, 5.984], [6.155, 4.617, 5.993], [6.155, 1.538, 5.992], [1.549, 1.538, 7.068], [1.549, 4.616, 7.068], [4.617, 4.616, 7.09], [4.617, 1.537, 7.09], [1.554, 3.077, 8.137], [1.554, 6.155, 8.137], [4.617, -0.002, 8.191], [4.617, 3.076, 8.191], [0.022, 6.155, 9.25], [0.022, 3.076, 9.25], [3.074, 6.154, 9.286], [3.074, 3.076, 9.286], [0.124, 1.537, 10.351], [0.124, 4.615, 10.351], [2.989, 1.536, 10.421], [2.989, 4.615, 10.421], [1.526, -0.004, 11.604], [1.526, 3.075, 11.604], [4.676, 4.615, 11.801], [4.676, 1.536, 11.801], [3.506, 3.074, 12.573], [3.506, 6.153, 12.573], [0.674, 1.534, 12.634], [0.674, 4.613, 12.634], [1.562, 3.07, 13.819], [1.562, 6.148, 13.819], [4.603, 4.61, 13.881], [4.603, 1.531, 13.881], [0.428, 4.608, 14.528], [0.428, 1.53, 14.528], [3.47, 3.07, 14.578], [3.47, 6.149, 14.578], [5.43, 3.067, 15.288], [5.43, 6.145, 15.288], [2.341, 1.529, 15.268], [2.341, 4.607, 15.268], [3.331, 3.059, 16.63], [3.331, 6.137, 16.63], [0.247, 1.52, 16.626], [0.247, 4.598, 16.626], [5.269, 3.058, 17.331], [5.269, 6.136, 17.331], [2.182, 1.518, 17.328], [2.182, 4.596, 17.328], [1.038, 3.055, 18.038], [1.038, 6.134, 18.038], [4.117, 1.516, 18.036], [4.117, 4.594, 18.036], [5.065, 3.045, 19.379], [5.065, 6.124, 19.379], [1.985, 1.506, 19.38], [1.985, 4.585, 19.38], [0.834, 3.044, 20.092], [0.834, 6.122, 20.092], [3.908, 1.503, 20.084], [3.908, 4.582, 20.084], [2.777, 3.042, 20.793], [2.777, 6.12, 20.793], [5.846, 1.503, 20.792], [5.846, 4.581, 20.792], [0.657, 3.036, 22.154], [0.657, 6.115, 22.154], [3.728, 1.496, 22.126], [3.728, 4.575, 22.126]]}}], "notes_on_the_results": {"notes": ["the search could add or remove atoms at the chemical potentials given, as if from a reservoir, and the interface energy includes what that gained; had the two crystals been their only source, with pure elements left over, the same cells would give 2.50 J/m², or less if those elements reacted in turn", "the learned potential has this contact's own cell up to 5% from r²SCAN's, so its choice of cells, and the strain energy that the interface energy rests on, are less sure"]}, "run_times": ["structure search with the learned potential PET-MAD, 3 runs (148 to 213 atoms): 705 to 1,558 s each on 16 vCPUs (AMD EPYC).", "r²SCAN relaxation in our DFT code (148 atoms): 73 s on 16 vCPUs (Intel Xeon).", "r²SCAN single point in our DFT code (148 atoms): 381 s on 16 vCPUs (Intel Xeon)."]}